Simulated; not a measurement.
{"formula": "Ge3Te2Se", "space_group": "P-3m1", "property": "Seebeck coefficient against doping and temperature", "of": {"carriers": "holes"}, "method": {"name": "Boltzmann equation at a constant relaxation time, on r²SCAN's bands with spin–orbit coupling and without rVV10", "program": "The DFT code and BoltzTraP2 26.3.1", "known_error": "In our tests on six undoped semimetals at 300 K, it had the wrong sign in four, and missed the measured coefficients by 9 to 177 μV/K. In later tests with the DFT code on ScAs and WSi₂, whose bands overlap by over 1 eV, it had the right signs, and missed their small coefficients by up to 7 μV/K. In our tests on 18 doped crystals with gaps under 1 eV in r²SCAN, it missed 76 measured coefficients by 24 μV/K in the median, and nine in ten by under 100. Our checks add no k-points between the lines that a note describes, so a value can occasionally be off by several times what they show, above all where many bands cross near an edge, as in a supercell."}, "notes": ["The undoped values hang on the gap, and the coefficient above all on the assumption that electrons and holes have the same relaxation time.", "Each mass is that of one parabolic band with as many holes and the same conductivity or Seebeck coefficient. Those are of the holes alone, and count the undoped crystal's own among them.", "The values without an axis are for grains of all orientations side by side.", "While one sign of carrier conducts, the coefficient depends on how the relaxation time changes with energy, and not on its length. The second set of values has scattering in proportion to the density of states, which in doped crystals missed measurements by more, nearly always falling short, and sometimes had the wrong sign.", "The highest power factor is sought among the dopings of 10¹⁷ to 10²¹ per cm³ that give the coefficient the carriers' own sign, and leave the Fermi level within 0.5 eV of the gap.", "Doping only moves the Fermi level in the static crystal's bands, which is crude at 10²¹ per cm³. Phonon drag and polarons are left out, and whether the crystal can be so doped or so heated isn't calculated.", "The remaining notes are on the crystal's structure and ground state.", "With spin–orbit coupling a gap in r²SCAN+rVV10 is usually too narrow, so it needn't be nearer the real one than the gap without."], "caution": "Some of these results are doubtful; see the notes after them.", "values": {"net_doping_per_cm3": [1e+18, 1e+19, 1e+20, 1e+21], "seebeck_coefficient_microvolt_per_K": {"300 K": [null, null, 93, null], "600 K": [null, null, 158, null], "900 K": [48, 93, 196, 98]}, "seebeck_coefficient_with_scattering_by_density_of_states_microvolt_per_K": {"300 K": [null, null, -46, null], "600 K": [null, 40, null, null], "900 K": [59, 50, null, -2]}, "seebeck_coefficient_by_axis_microvolt_per_K": {"a": {"300 K": [null, null, 95, null], "600 K": [null, null, 159, null], "900 K": [39, 85, 194, 96]}, "c": {"300 K": [null, null, null, null], "600 K": [null, null, 157, null], "900 K": [null, null, 200, 102]}}, "conductivity_over_relaxation_time_1e18_per_ohm_m_s": {"300 K": [null, null, 34, null], "600 K": [null, null, 32, null], "900 K": [11, 12, 29, 180]}, "conductivity_over_relaxation_time_by_axis_1e18_per_ohm_m_s": {"a": {"300 K": [null, 7.4, 34, null], "600 K": [4.1, 6.6, 32, null], "900 K": [12, 12, 30, 180]}, "c": {"300 K": [null, null, 32, null], "600 K": [null, null, 31, null], "900 K": [null, null, 28, 180]}}, "undoped_seebeck_coefficient_microvolt_per_K": {"300 K": null, "600 K": 63, "900 K": 42}, "undoped_seebeck_coefficient_with_scattering_by_density_of_states_microvolt_per_K": {"300 K": null, "600 K": null, "900 K": 60}, "undoped_seebeck_coefficient_by_axis_microvolt_per_K": {"a": {"300 K": null, "600 K": 52, "900 K": 33}, "c": {"300 K": null, "600 K": null, "900 K": null}}, "undoped_conductivity_over_relaxation_time_1e18_per_ohm_m_s": {"300 K": null, "600 K": null, "900 K": 11}, "undoped_conductivity_over_relaxation_time_by_axis_1e18_per_ohm_m_s": {"a": {"300 K": null, "600 K": 3.9, "900 K": 12}, "c": {"300 K": null, "600 K": null, "900 K": null}}, "undoped_carriers_of_each_sign_per_cm3": {"300 K": 3.8e+17, "600 K": 4.4e+18, "900 K": 2.1e+19}, "fermi_level_below_the_valence_band_top_eV": {"300 K": [0.04, 0.15, 0.32, null], "600 K": [0.05, 0.11, 0.28, null], "900 K": [0.08, 0.09, 0.22, 0.48]}, "conductivity_mass_in_electron_masses": {"300 K": [null, null, 0.084, null], "600 K": [null, null, 0.089, null], "900 K": [0.079, 0.081, 0.1, 0.15]}, "seebeck_mass_in_electron_masses": {"300 K": [null, null, 0.71, null], "600 K": [null, null, 0.71, null], "900 K": [0.46, 0.49, 0.78, 1.2]}, "highest_power_factor_over_relaxation_time_1e10_W_per_m_K2_s": {"300 K": null, "600 K": null, "900 K": 200}, "doping_at_that_power_factor_per_cm3": {"300 K": null, "600 K": null, "900 K": 5e+20}, "seebeck_coefficient_at_that_power_factor_microvolt_per_K": {"300 K": null, "600 K": null, "900 K": 138}, "with_a_coefficient_of_at_least_100_microvolt_per_K": {"highest_power_factor_over_relaxation_time_1e10_W_per_m_K2_s": {"300 K": null}, "doping_at_that_power_factor_per_cm3": {"300 K": null}, "seebeck_coefficient_at_that_power_factor_microvolt_per_K": {"300 K": null}}, "gap_of_these_bands_eV": 0.03}, "structure": {"cell": {"a": 4.118, "c": 10.044}, "sites": [["Ge", "1a", 0, 0, 0], ["Ge", "2d", "1/3", "2/3", 0.3473], ["Te", "2d", "1/3", "2/3", 0.8261], ["Se", "1b", 0, 0, 0.5]], "relaxed_in": "r²SCAN+rVV10", "starting_structure": "a calculated one from the Materials Project"}, "ground_state": {"method": "r²SCAN+rVV10", "program": "dft", "energy_above_hull_meV_per_atom": 64, "magnetic_order": "none"}, "notes_on_the_results": {"notes": ["The undoped crystal's own electrons and holes change the coefficient by 10 μV/K or more up to 10¹⁸ per cm³ at 300 K, up to 10¹⁹ at 600 K and up to 10²⁰ at 900 K, and the second set's often at heavier doping and lower temperature too. Those values hang on the gap, and on giving electrons and holes the same relaxation time. r²SCAN usually makes a gap too narrow. HSE06 gives these bands a gap of 0.29 eV.", "The bands have a gap of 0.03 eV, against a gap of 0.15 eV without spin–orbit coupling. A narrow gap or an overlap can change much with the method, and these results with it.", "Within 0.3 eV of their top, the valence bands have maxima at A (one valley) and at L (3 valleys, 0.01 eV lower). Valleys with a barrier of under 15 meV between them count as one. Where two bands cross, the interpolation can make the crossing look like a valley.", "The sums count the calculated bands' states within 1.2 eV of the band edges, with BoltzTraP2's limit on the Fermi function's argument (fd._FD_XMAX) set to 60. For the second set, our script finds the mean squared velocity at each energy in bins of 0.005 meV, on up to eight randomly shifted k-meshes.", "BoltzTraP2 interpolated the bands from 2,633 k-points that symmetry leaves distinct, and misses further points near the edges by about 2 meV. The crystal's lattice planes lie up to 10.0 Å apart, so each k-point near a band edge was put on a line of 12 across the zone, at right angles to those planes. As a check, the sums were repeated with lines of half as many, and with a Fourier series that is smoother from one line to the next, and on a coarser mesh of the interpolated bands, each time with other random shifts. That changes the given tables of Seebeck coefficients and conductivities by 5% or less, with a coefficient's size taken as at least 86 μV/K and at most 500. Any that it changes by over 5%, or doesn't give, is null, as is an axis's coefficient wherever its conductivity is. So is any mass or power factor that rests on one, or itself changes by over 10%, or whose best doping isn't settled.", "A Seebeck coefficient is also null where the Fermi level would lie over 0.5 eV beyond the gap, which wasn't calculated.", "The remaining notes are on the crystal's structure and ground state.", "Another structure of this formula, one from OQMD in space group P3m1, lies 19 meV per atom below the crystal.", "In r²SCAN+rVV10, a gap as narrow as this crystal's is often half the real one, or less."]}, "run_times": {"this_property": ["r²SCAN single point, 2 runs (6 atoms): 5 s (72 k-points) and 6 s (243 k-points) on 4 vCPUs.", "r²SCAN single point with band energies, 3 runs (6 atoms, 144 k-points): from 6 s (bands at 27 k-points) to 11 s (bands at 112 k-points) on 4 vCPUs, summing to 25 s.", "r²SCAN+SOC single point with band energies, 4 runs (6 atoms, 144 k-points): from 7 s (bands at 31 k-points) to 26 s (bands at 258 k-points) on 16 vCPUs (AMD EPYC), summing to 80 s.", "r²SCAN+SOC single point with band energies, 8 runs (6 atoms, 144 k-points): from 54 s to 2.8 min (both of those: bands at 244 k-points) on 4 vCPUs (Intel Xeon), summing to 15 min.", "BoltzTraP2, band interpolation and Boltzmann transport, 4 runs (6 atoms, 7 bands): from 33 s to 2.2 min (both of those: 2,633 irreducible k-points) on 4 vCPUs (AMD EPYC), summing to 5.8 min.", "BoltzTraP2, band interpolation and search for valleys (6 atoms, 7 bands, 686 irreducible k-points): 16 s on 4 vCPUs (Intel Xeon).", "Together these used 1.8 vCPU-hours."]}}